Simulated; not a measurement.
{"formula": "FeCl3", "space_group": "R-3", "property": "effective masses", "method": {"name": "r²SCAN+U+rVV10 without spin–orbit coupling or phonons, as the bare bands' conductivity masses, averaged over each edge's carriers at 300 K", "program": "The DFT code and BoltzTraP2 26.3.1"}, "notes": ["A carrier's mass is the harmonic mean over directions.", "The distance to the next band is the least at one k-point, among the states within 0.1 eV of the edge.", "The moments are held in their order, which a real crystal may have lost at 300 K. Another order, even of nearly the same energy, can halve or double a heavy mass.", "Values are capped at 50 mₑ. A heavier mass is only rough, and the interpolation's noise can make it far too light.", "These masses can depend strongly on the U, and with the same U two codes differed by a quarter in one of our tests. Real carriers in such a crystal may hop as small polarons, which are left out.", "The remaining notes are on the crystal's structure and ground state.", "In our tests on five chlorides and bromides, the gap in r²SCAN with a U was up to 1.5 eV too narrow.", "r²SCAN+U+rVV10 can choose the wrong magnetic order, or give one to a crystal that really has none."], "caution": "Some of these results are doubtful; see the notes after them.", "structure": {"cell": {"a": 6.071, "c": 17.353}, "sites": [["Fe", "6c", 0, 0, 0.1665], ["Cl", "18f", 0.0006, 0.3556, 0.4212]], "relaxed_in": "r²SCAN+U+rVV10 (U = 2.5 eV on Fe)", "starting_structure": "a measured one from the Crystallography Open Database"}, "values": {"electron_mass_mₑ": 12, "electron_masses_by_direction_mₑ": {"in the ab plane": 7.9, "along c": "over 50"}, "electron_density_of_states_mass_mₑ": 22, "effective_density_of_conduction_states_at_300_K_per_cm3": 2.5e+21, "distance_to_the_next_conduction_band_of_its_spin_eV": 0.0, "hole_mass_mₑ": 5.4, "hole_masses_by_direction_mₑ": {"in the ab plane": 3.7, "along c": "over 50"}, "hole_density_of_states_mass_mₑ": 11, "effective_density_of_valence_states_at_300_K_per_cm3": 8.8e+20, "distance_to_the_next_valence_band_of_its_spin_eV": 0.0}, "ground_state": {"method": "r²SCAN+U+rVV10", "program": "dft", "energy_above_hull_meV_per_atom": 0, "magnetic_order": "antiferromagnetic"}, "notes_on_the_results": {"notes": ["Electrons: 7.89 mₑ in the ab plane and 5200 along c, with a harmonic mean of 11.8. Their density-of-states mass, with all bands and valleys, is 21.7 mₑ. At the edge's own wavevector, the next band of its spin lies 0.03 eV higher. Among the states within 0.1 eV of the edge, that vertical distance falls to zero.", "Holes: 3.70 mₑ in the ab plane and 82 along c, with a harmonic mean of 5.43. Their density-of-states mass, with all bands and valleys, is 10.7 mₑ. Two bands of one spin meet at the edge.", "The magnetic cell is twice as large as the crystal's primitive cell. That folds the bands, so the next band can be the same one, brought from another wavevector."], "on_the_method": {"known_error": "We have no test on magnets or on bands as narrow as its electrons' and holes', whose masses depend strongly on the functional and the U, and whose real carriers often hop as small polarons."}}, "run_times": {"this_property": ["r²SCAN+U+rVV10 single point with band energies, 6 runs (16 atoms, 108 k-points, spin-polarised): from 7 s (bands at 1 k-point) to 52 s (bands at 320 k-points) on 16 vCPUs (AMD EPYC), summing to 2.8 min.", "BoltzTraP2, band interpolation and Boltzmann transport (16 atoms, 30 bands, 327 irreducible k-points): 13 s on 4 vCPUs (AMD EPYC).", "Together these used 46 vCPU-minutes."]}}